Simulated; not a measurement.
{"formula": "Mn2AuS4", "space_group": "Fd-3m", "property": "optical response and colour of a metal", "method": {"name": "r²SCAN", "program": "dft", "known_error": "In our tests on 21 metals, its reflectance near 633 nm missed the measured one by 4 percentage points in the median, but by 19 to 28 in copper, TiN and AuAl₂, and in an earlier test by 38 in VN."}, "notes": ["The spectrum is that of independent particles, without local fields or spin–orbit coupling. The free electrons' damping isn't calculated, but taken as 0.1 eV. The transitions between bands are smeared by 0.1 eV, and their lifetimes, which would smooth peaks and dips, are left out.", "A reflectance is a flat surface's at normal incidence, and the colour is that of its mirror reflection in daylight. They and ε are means over polarisations. The film is free-standing and has that mean ε, and the sunlight is AM1.5G. The sphere is far smaller than the wavelength, and a value for a range is a mean over photon energy. The dip is the lowest clear local minimum from 390 to 750 nm, and its place is only rough.", "These are the figures of the magnetic order that is given, and can change much with that order. The plasma energy and colour can be far off if the moments are false.", "The lowest plasmon is taken as the first energy at which ε₁ rises through zero with an ε₂ under 2, or under 5 if that zero is sharp. The strongest peak of energy loss can lie far higher. Over 8 eV ε₁ often grazes zero, so the plasmon can be many eV wide, and another zero could have counted. Its energy hasn't been tested against measurement.", "The remaining notes are on the crystal's structure and ground state.", "Without a U, r²SCAN can turn an insulating sulfide or selenide with moments into a metal, as r²SCAN did GaV₄S₈ in our tests, though most such metals had no gap in HSE06 either.", "r²SCAN can give a metal moments that are too large, or that the real one lacks, and can choose the wrong order."], "structure": {"origin_choice": 2, "cell": {"a": 10.167}, "sites": [["Mn", "16c", 0, 0, 0], ["Au", "8b", 0.375, 0.375, 0.375], ["S", "32e", 0.2375, 0.2375, 0.2375]], "relaxed_in": "r²SCAN", "starting_structure": "a calculated one from the Alexandria database"}, "values": {"unscreened_plasma_energy_of_free_electrons_eV": 1.94, "lowest_plasmon_eV": 19.47, "interband_onset_eV": null, "reflectance_percent": {"450 nm": 33, "550 nm": 38, "633 nm": 32, "650 nm": 32}, "permittivity_at_633_nm": {"ε1": 5.4, "ε2": 8.2}, "dip_in_reflectance": {"wavelength_nm": 650, "reflectance_percent": 32}, "interband_ε2": {"0.5 eV": 42, "0.75 eV": 24, "1 eV": 19, "1.25 eV": 14, "1.5 eV": 11, "2 eV": 8.7, "3 eV": 11, "5 eV": 6.7}, "colour_CIELAB": {"L*": 67, "a*": -4, "b*": 3, "C*": 5}, "sunlight_absorbed_by_an_opaque_piece_percent": 58, "daylight_through_a_10_nm_film_percent": 41, "absorption_of_a_small_sphere_in_water_um2_per_um3": {"400 to 700 nm": 17, "700 to 1350 nm": 10}, "mean_interband_ε2_from_800_to_2500_nm": 20}, "ground_state": {"method": "r²SCAN", "program": "dft", "energy_above_hull_meV_per_atom": 47, "magnetic_order": "ferromagnetic"}, "notes_on_the_results": {"notes": ["The mean ε₁ first rises through zero at 0.92 eV, but with an ε₂ of 18 that is too damped to count as a plasmon. The lowest zero that is sharp, or has little loss, is the plasmon at 19.47 eV.", "Up to 8 eV, the mean ε₂ of the transitions between bands has local peaks of 11 at 2.2 eV, 11 at 3.0 eV and 6.7 at 5.0 eV. It is already over 1 at 0.3 eV, the lowest energy that is looked at, so no onset is given. A clear window, in which it stays under 1 just above the plasmon, is looked for only where the plasmon lies under 5 eV.", "Between 0.5 and 5 eV, a small sphere of it in water absorbs with its most prominent peak at 4.08 eV, where its cross-section for each volume is 54 μm² per μm³ and ε is 0.24 + 5.4i. The sphere's plasmon needs ε₁ near −3.5 and a small ε₂."]}, "run_times": {"this_property": ["r²SCAN single point with independent-particle optics (14 atoms, 7×7×7 k-mesh, 179 bands, k·p interpolation between the k-points, spin-polarised): 1.9 min on 4 vCPUs (AMD EPYC)."]}}